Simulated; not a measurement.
{"material": "amorphous Zr₅₁Si₃₆Y₁₃ oxynitride with 46% N", "family": "amorphous high-κ oxides", "design": {"base": "Zr", "second": "Y", "second_percent": 13, "third": "Si", "third_percent": 36, "fourth": null, "fourth_percent": 0, "nitrogen": 46}, "nominal_atomic_percent": {"N": 28.12, "O": 33.01, "Si": 13.99, "Y": 5.05, "Zr": 19.82}, "method": "One cell of this glass, which learned potentials quenched from the melt and DFT then relaxed. One cell's values scatter about the glass's. Springs kept the hot anions from pairing. So fast a quench leaves more disorder than a real glass has, and the composition may really crystallise or unmix. VASP then calculated the cells in r²SCAN+rVV10 at one k-point, without spin. A cell counts as relaxed if no force is over 0.15 eV/Å. A learned potential proposes how the ions follow a strain or a field, and directions in which it slides are pinned. That can leave one cell's modulus a fifth too high. The moduli are Voigt's averages, an upper bound. Neighbours are counted within 1.32 times the cation's usual distance to its three nearest anions, and their means are over the cations. The mean bond length averages each kind of bond's median. The formation energy is from the elements' crystals and molecules, whose runs had their own cutoff and k-meshes, with no correction. The electrons' responses are plain r²SCAN's. The spectrum is of independent electrons on a finer mesh, with the empty bands raised by HSE06's shift. Tauc's line is fitted where α is 30,000 to 200,000 per cm, and no gap is given where it ends well below the cells' lowest transitions. The index is at 633 nm, from ε∞ in a finite field, with that spectrum's dispersion.", "check_against_measurements": {"summary": "Against measurements on dense films and bulk glasses of oxides and oxynitrides, this method's mean error, and its root-mean-square error in a change, were: density 1% low and 5% (45 cases); Young's modulus 18% low and 21% (29 cases); index 1% high and 3% (34 cases); dielectric constant κ 3% low and 37% (76 cases); Tauc gap 13% low and 23% (31 cases, and 1 with no value). Over amorphous materials of all sorts, they were 1% high and 2% for 50 bond lengths, and 1% high and 13% for 53 coordination numbers. No formation energy or thermal conductivity was compared.", "properties": {"density": {"bar": "met", "least_change_taken_as_resolved": "12%"}, "Young's modulus": {"bar": "missed, with an error in a change of 21% (23% among films), against a bar of 11% and 64% for predicting no change", "least_change_taken_as_resolved": "26%"}, "refractive index": {"bar": "missed, with an error in a change of 4.1% among films, against a bar of 3.5% and 19% for predicting no change", "least_change_taken_as_resolved": "7%"}, "dielectric constant κ": {"bar": "missed, with an error in a change of 37% (45% among films), against a bar of 15% and 90% for predicting no change", "least_change_taken_as_resolved": "57%"}, "Tauc gap": {"bar": "missed, with an error in a change of 23%, against a bar of 9% and 39% for predicting no change", "least_change_taken_as_resolved": "26%"}, "mean bond length": {"bar": "missed, with an error in a change of 2.7% among films, against a bar of 2% and 22% for predicting no change", "least_change_taken_as_resolved": "4%"}, "mean coordination number": {"bar": "missed, with an error in a change of 13% (15% among films), against a bar of 10% and 69% for predicting no change", "least_change_taken_as_resolved": "17%"}}}, "known_limit": "In the comparison with measurements, five of nine films with much La or Zr had a calculated κ of 1.6 to 1.8 times the measured one, though two of LaLuO₃ had a third too little. So a rise in κ that comes from adding either may not be real.", "atoms_in_the_cell": {"N": 29, "O": 34, "Si": 15, "Y": 5, "Zr": 20}, "density_g_per_cm3": 4.697, "youngs_modulus_gpa": 130.079, "mean_coordination": 5.25, "mean_bond_length_angstrom": 2.072, "formation_energy_ev_per_atom": -2.483, "bulk_modulus_gpa": 114.328, "shear_modulus_gpa": 49.634, "failures": [], "structure_from_the_learned_potential": {"cubic_cell_side_angstrom": 10.872, "positions_angstrom": {"N": [[10.274, 0.39, 4.282], [2.317, 2.847, 3.217], [5.523, 5.72, 6.239], [10.401, 4.89, 9.611], [0.444, 3.745, 1.51], [2.35, 5.432, 10.127], [7.507, 0.869, 3.795], [5.839, 2.264, 1.948], [10.176, 0.095, 7.611], [7.862, 6.02, 0.67], [3.471, 8.23, 5.172], [1.336, 1.731, 9.067], [2.72, 5.589, 2.205], [8.004, 9.552, 5.448], [1.871, 5.954, 5.041], [3.023, 7.648, 0.153], [5.028, 1.429, 4.644], [1.547, 4.418, 7.836], [2.48, 10.035, 8.694], [0.779, 9.479, 5.956], [6.491, 3.671, 10.417], [0.462, 6.729, 1.181], [0.539, 9.458, 0.656], [7.171, 1.124, 0.029], [4.662, 0.948, 9.671], [6.994, 5.931, 8.764], [10.678, 8.753, 3.383], [5.688, 5.886, 3.319], [7.634, 10.759, 8.488]], "O": [[10.04, 0.32, 10.188], [0.601, 2.075, 6.236], [3.383, 10.214, 0.856], [2.08, 10.689, 3.906], [5.241, 10.639, 2.744], [8.899, 2.238, 8.779], [1.106, 1.229, 1.257], [10.161, 7.289, 6.027], [2.198, 8.385, 2.512], [8.514, 3.263, 1.348], [5.71, 1.278, 7.316], [9.379, 4.367, 6.772], [6.167, 9.102, 0.387], [4.594, 8.139, 2.37], [5.367, 6.16, 0.051], [0.577, 6.964, 8.264], [3.163, 0.335, 6.258], [5.317, 8.626, 8.516], [8.926, 8.797, 10.531], [7.945, 8.111, 2.882], [8.226, 8.121, 7.838], [4.585, 4.777, 8.457], [9.971, 5.543, 3.208], [9.153, 10.657, 1.613], [10.364, 3.05, 4.093], [3.134, 6.823, 7.585], [5.42, 9.915, 6.06], [6.901, 3.603, 7.364], [3.899, 4.245, 4.647], [3.103, 2.922, 0.661], [3.441, 2.955, 6.9], [7.621, 6.612, 5.156], [8.693, 2.042, 5.942], [7.33, 4.08, 4.872]], "Si": [[1.049, 5.55, 9.018], [3.391, 8.683, 1.398], [1.787, 2.669, 1.584], [9.84, 9.929, 0.334], [8.112, 3.571, 6.204], [6.045, 5.016, 7.714], [0.63, 10.036, 4.339], [6.451, 5.482, 4.784], [9.162, 0.625, 8.815], [6.774, 5.361, 10.394], [10.242, 1.854, 5.167], [0.638, 8.298, 1.894], [2.099, 6.261, 0.744], [5.954, 1.203, 3.252], [7.089, 2.659, 0.806]], "Y": [[4.319, 3.93, 2.398], [3.136, 3.167, 9.301], [6.335, 7.998, 6.471], [9.966, 1.888, 2.178], [9.291, 6.187, 7.996]], "Zr": [[3.211, 2.192, 5.075], [9.886, 5.133, 0.811], [6.61, 1.913, 9.05], [1.366, 0.238, 7.363], [6.856, 0.513, 5.838], [1.045, 4.634, 3.416], [4.008, 6.851, 9.443], [3.611, 6.701, 3.788], [3.929, 10.059, 4.505], [4.383, 10.562, 8.013], [0.02, 3.088, 8.207], [7.245, 9.03, 9.484], [9.368, 7.087, 4.153], [8.58, 10.062, 3.48], [3.308, 4.939, 6.522], [5.424, 0.214, 0.613], [1.756, 0.024, 10.486], [9.54, 9.288, 6.707], [6.514, 7.221, 1.738], [1.623, 7.56, 6.339]]}}, "structure_relaxed_by_dft": {"cubic_cell_side_angstrom": 10.877, "positions_angstrom": {"N": [[10.283, 0.399, 4.284], [2.318, 2.84, 3.213], [5.528, 5.688, 6.227], [10.416, 4.893, 9.618], [0.441, 3.747, 1.529], [2.357, 5.443, 10.136], [7.52, 0.872, 3.794], [5.84, 2.253, 1.938], [10.2, 0.085, 7.613], [7.878, 6.031, 0.649], [3.504, 8.215, 5.182], [1.339, 1.738, 9.073], [2.711, 5.593, 2.214], [8.019, 9.539, 5.45], [1.85, 5.97, 5.054], [3.04, 7.653, 0.162], [5.04, 1.444, 4.65], [1.553, 4.431, 7.842], [2.472, 10.046, 8.696], [0.778, 9.484, 5.956], [6.489, 3.671, 10.42], [0.463, 6.741, 1.163], [0.536, 9.456, 0.652], [7.192, 1.127, 0.025], [4.678, 0.956, 9.666], [6.982, 5.926, 8.758], [10.68, 8.762, 3.386], [5.699, 5.876, 3.306], [7.651, 10.762, 8.471]], "O": [[10.054, 0.313, 10.18], [0.583, 2.081, 6.251], [3.383, 10.226, 0.857], [2.087, 10.702, 3.914], [5.246, 10.645, 2.76], [8.93, 2.242, 8.773], [1.085, 1.238, 1.24], [10.157, 7.294, 6.038], [2.199, 8.387, 2.509], [8.508, 3.276, 1.354], [5.714, 1.273, 7.307], [9.376, 4.38, 6.773], [6.17, 9.129, 0.396], [4.598, 8.145, 2.391], [5.384, 6.168, 0.053], [0.581, 6.972, 8.274], [3.171, 0.328, 6.252], [5.316, 8.641, 8.524], [8.91, 8.814, 10.554], [7.957, 8.107, 2.872], [8.206, 8.114, 7.851], [4.582, 4.764, 8.452], [9.999, 5.564, 3.209], [9.172, 10.679, 1.616], [10.354, 3.06, 4.109], [3.148, 6.828, 7.599], [5.434, 9.914, 6.049], [6.907, 3.589, 7.372], [3.846, 4.305, 4.626], [3.102, 2.915, 0.666], [3.433, 2.954, 6.887], [7.623, 6.609, 5.156], [8.694, 2.035, 5.955], [7.341, 4.064, 4.867]], "Si": [[1.055, 5.559, 9.029], [3.402, 8.69, 1.403], [1.779, 2.668, 1.59], [9.843, 9.942, 0.337], [8.116, 3.568, 6.211], [6.044, 5.005, 7.71], [0.631, 10.047, 4.345], [6.461, 5.471, 4.772], [9.177, 0.627, 8.804], [6.779, 5.358, 10.391], [10.239, 1.852, 5.173], [0.635, 8.3, 1.897], [2.104, 6.275, 0.749], [5.963, 1.213, 3.26], [7.09, 2.663, 0.801]], "Y": [[4.318, 3.933, 2.393], [3.143, 3.17, 9.321], [6.318, 7.98, 6.471], [9.952, 1.906, 2.188], [9.291, 6.188, 8.003]], "Zr": [[3.219, 2.184, 5.063], [9.894, 5.15, 0.804], [6.6, 1.903, 9.053], [1.374, 0.246, 7.361], [6.871, 0.508, 5.834], [1.051, 4.638, 3.441], [4.019, 6.853, 9.452], [3.614, 6.678, 3.799], [3.934, 10.041, 4.498], [4.383, 10.56, 7.998], [0.03, 3.086, 8.212], [7.242, 9.043, 9.491], [9.375, 7.095, 4.167], [8.588, 10.063, 3.477], [3.305, 4.937, 6.537], [5.427, 0.251, 0.634], [1.735, 0.008, 10.504], [9.538, 9.278, 6.734], [6.518, 7.241, 1.727], [1.619, 7.562, 6.365]]}}, "run_times": ["melt and quench on the learned potential PET-MAD-S 1.6 (with VASP's single points, to correct its pressure), 6 runs (100 to 103 atoms): 10,015 to 12,469 s each on 4 vCPUs (AMD EPYC).", "r²SCAN+rVV10 relaxation in VASP, 6 runs (100 to 103 atoms): 318 to 979 s each on 16 vCPUs (AMD EPYC).", "r²SCAN response to a field in VASP, 4 runs (100 to 103 atoms): 1,916 to 4,516 s each on 16 vCPUs (AMD EPYC).", "r²SCAN+rVV10 force constants in VASP, 4 runs (100 to 103 atoms): 587 to 857 s each on 16 vCPUs (AMD EPYC).", "r²SCAN+rVV10 elastic constants in VASP, 5 runs (103 atoms): 630 to 1,064 s each on 16 vCPUs (AMD EPYC, Intel Xeon).", "HSE06 levels in VASP, 4 runs (100 to 103 atoms): 172 to 266 s each on 16 vCPUs (AMD EPYC, Intel Xeon).", "r²SCAN optical spectrum in VASP, 4 runs (100 to 103 atoms): 597 to 811 s each on 16 vCPUs (AMD EPYC, Intel Xeon).", "r²SCAN+rVV10 elastic constants in VASP, with no result: 1,061 s on 16 vCPUs (AMD EPYC)."]}